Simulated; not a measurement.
{"formula": "KTl2GaI4", "space_group": "P2/m", "property": "spin–orbit splittings at the band edges", "method": {"name": "r²SCAN with spin–orbit coupling", "program": "dft", "known_error": "In our tests on 11 semiconductors with no atom heavier than tellurium, r²SCAN's split-off energies were typically 5% under the measured ones (in Carrier and Wei, arXiv:cond-mat/0403409), while its gaps are usually too narrow, and its spin splittings have had only one test against measurement (Sakano et al., arXiv:1205.3005)."}, "notes": ["The bands, and so the gap, were made self-consistent with spin–orbit coupling, with no atom moved.", "The crystal has an inversion, which with time reversal keeps every level twofold, so no band's spins are split.", "Coordinates of k are in the reciprocal axes of the conventional cell.", "The remaining notes are on the crystal's structure and ground state.", "Without spin–orbit coupling, the gap in r²SCAN+rVV10 of a halide of Tl or Pb is typically about 10% too narrow.", "With spin–orbit coupling a gap in r²SCAN+rVV10 is usually too narrow, so it needn't be nearer the real one than the gap without."], "values": {"r²SCAN_gap_without_the_coupling_eV": 2.25, "r²SCAN_gap_with_the_coupling_eV": 1.99, "valence_top_at": "zone-boundary point k = (0.5, 0.5, −0.5)", "conduction_bottom_at": "zone-boundary point k = (0.5, 0.5, −0.5)", "valence_spin_splitting_meV": 0, "valence_spin_splitting_coefficient_α_eV_Å": 0, "conduction_spin_splitting_meV": 0, "conduction_spin_splitting_coefficient_α_eV_Å": 0}, "structure": {"cell": {"a": 8.396, "b": 4.831, "c": 8.44, "beta": 109.22}, "sites": [["K", "1a", 0, 0, 0], ["Tl", "1f", 0, 0.5, 0.5], ["Tl", "1g", 0.5, 0, 0.5], ["Ga", "1e", 0.5, 0.5, 0], ["I", "2m", 0.262, 0, 0.7638], ["I", "2n", 0.2551, 0.5, 0.2415]], "relaxed_in": "r²SCAN+rVV10", "starting_structure": "a calculated one from the Alexandria database"}, "ground_state": {"method": "r²SCAN+rVV10", "program": "dft", "energy_above_hull_meV_per_atom": 66, "magnetic_order": "none"}, "notes_on_the_results": {"notes": ["Without the coupling, the conduction edge at the zone-boundary point k = (0.5, 0.5, −0.5) has three levels within 955 meV. With it, the second pair of levels there lies 463 meV higher than the first, and the third 1.15 eV higher. The closest fit to one threefold level has a split-off energy of 492 meV. That doesn't count as a value, since levels so far apart may be unrelated, and fit by chance.", "Without the coupling, the valence edge isn't a threefold level that lies clear of the other bands, so it gets no split-off energy."]}, "run_times": {"this_property": ["r²SCAN single point, 2 runs (8 atoms): 14 s (32 k-points) and 22 s (120 k-points) on 4 vCPUs (Intel Xeon).", "r²SCAN single point with band energies (8 atoms, 32 k-points, bands at 88 k-points): 10 s on 16 vCPUs (Intel Xeon).", "r²SCAN single point with band energies (8 atoms, 32 k-points, bands at 33 k-points): 25 s on 4 vCPUs (Intel Xeon).", "r²SCAN+SOC single point with band energies (8 atoms, 32 k-points, with a search for the band edges over many further k-points): 8 s on 16 vCPUs (AMD EPYC).", "Together these used 8.9 vCPU-minutes."]}}